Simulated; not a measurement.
{"formula": "Ba2Pb2YCu3O8", "space_group": "P222_1", "property": "altermagnetism and spin splitting", "method": {"name": "r²SCAN+U (U = 3 eV on Cu)", "program": "dft", "known_error": "Its classing of a given order agreed with a second analysis for all 137 antiferromagnets in our tests, and r²SCAN overstated the largest splitting by 40% in the one metal that we set against photoemission (Yang et al., arXiv:2405.12575)."}, "notes": ["These values belong to the calculated collinear order, which may well not be the real one, and another order would have others.", "The remaining notes are on the crystal's structure and ground state.", "In our tests on ten oxides and oxychlorides of divalent Cu, the gap in r²SCAN with a U missed measured ones by 0.4 eV on average, and was from 1.0 too narrow to 0.4 too wide.", "r²SCAN+U can choose the wrong magnetic order, or give one to a crystal that really has none.", "Where Cu is beyond divalent, the gap and the moments can be false: r²SCAN with a U gave both to LaCuO₃, whose films are paramagnetic metals (Wang et al., arXiv:2504.07369, 2025)."], "structure": {"cell": {"a": 5.448, "b": 16.372, "c": 5.5}, "sites": [["Ba", "4e", 0.2508, 0.2219, 0.0006], ["Pb", "4e", 0.2369, 0.3885, 0.4862], ["Y", "2a", 0.25, 0, 0], ["Cu", "2b", 0.233, 0.5, 0], ["Cu", "4e", 0.2499, 0.0997, 0.5001], ["O", "2c", 0, 0.0872, 0.25], ["O", "2c", 0, 0.9131, 0.25], ["O", "2d", 0.5, 0.0873, 0.25], ["O", "2d", 0.5, 0.9132, 0.25], ["O", "4e", 0.2168, 0.3889, 0.0672], ["O", "4e", 0.2484, 0.2555, 0.5023]], "relaxed_in": "r²SCAN+U (U = 3 eV on Cu)", "starting_structure": "a calculated one from the Materials Project"}, "values": {"is_altermagnet": true, "largest_spin_moment_within_a_sphere_μB": 0.59, "wave_type": "d", "mean_splitting_in_the_top_1_eV_of_filled_states_eV": 0.003, "mean_splitting_in_the_bottom_1_eV_of_empty_states_eV": 0.0, "largest_splitting_in_those_filled_states_eV": 0.031, "is_clearly_below_other_sorts_of_order": false, "best_other_order_less_best_altermagnet_meV_per_magnetic_atom": 0.0}, "ground_state": {"method": "r²SCAN+U", "program": "dft", "energy_above_hull_meV_per_atom": 0, "magnetic_order": "antiferromagnetic"}, "notes_on_the_results": {"notes": ["In the calculated order, spins are opposed in all of the Cu2–Cu2 pairs at 3.26 Å and in all at 3.87 Å. An element's sites are numbered as they come in the structure. The real crystal's pattern can be another.", "It is an altermagnet, of d-wave type. No translation or inversion takes one spin's atoms to the other's, but a twofold rotation does. So the two spins' bands are split, with a sign that changes across two surfaces through Γ. Of the orders that were searched, the best that isn't an altermagnet lies 63 meV per magnetic atom higher. That compares the best order of each sort on the structure and k-points of the search's rougher runs, and so leaves out what each gains by relaxing. An order that alternates from cell to cell is no altermagnet. For each of the 7 distinct ways to double the cell, the one that is most like this order was also run, with no atom moved from this order's own relaxed structure. The lowest of those, which alternates across the (010) planes, lies within 1 meV per magnetic atom of it, which is too close to rank. The energy that is given for the best other order counts the lowest of the doubled cells too.", "The splittings leave out spin–orbit coupling, and are between each band and the same band of the other spin at its k-point. A mean splitting is over a mesh of 251 k-points that is skewed to keep off the planes where symmetry allows no splitting. The largest splitting found in the top 1 eV of the filled states is 0.031 eV, between −0.58 and −0.55 eV from the valence top, at a point near k = (0.39, 0.17, 0.1). Bands are paired in order of energy, which understates a splitting where they cross. Here k is in the reciprocal axes of the conventional cell."]}, "run_times": {"this_property": ["r²SCAN+U single point with band energies (32 atoms, 100 k-points, bands at 125 k-points, spin-polarised): 3.0 min on 16 vCPUs (AMD EPYC).", "r²SCAN+U single point, 8 runs (spin-polarised): from 52 s (32 atoms, 64 k-points) to 2.2 min (64 atoms, 32 k-points) on 16 vCPUs (AMD EPYC), summing to 13 min.", "Together these used 4.4 vCPU-hours."]}}